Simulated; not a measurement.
{"material": "amorphous SiO₂/largely crystalline HfO₂ with an oxide layer of 50% Lu and 50% P", "family": "dipole layers between amorphous silica and largely crystalline hafnia", "design": {"dopant": "P", "codopant": "Lu", "share": 50}, "added_cations_1e14_per_cm2": {"Lu": 3.63, "P": 3.63}, "method": "Learned potentials made this structure. NEP89 quenched the two films, and PET-MAD relaxed them, and then, with every mass set to 25 u, melted the middle of the stack at 5000 K, held it at 3200 K for 4.5 ps, cooled it to 1400 K in 9 ps and then to 100 K, and relaxed it. r²SCAN at 500 eV (PAW, Γ point, dipole correction) then relaxed it for up to 12 steps, towards 0.12 eV/Å. Atoms tagged 0 stayed where the potentials put them, and those tagged 2 moved as one body. The undoped stacks' and crystalline oxides' values were calculated beforehand in the DFT code, with the same PAW files. A threshold shift is the vacuum step of a blank, which is the same stack with a layer of HfO₂, less this stack's. In trials with P alone, no chain of bonds joined the silica to the hafnia in 3 of 16 cells. The shift of such a cell is that of two separate faces with the oxide between them, and not of a bonded gate stack.", "check_against_measurements": "This method missed its check: for six elements, differences between mean shifts were 0.32 V off, where 0.25 was allowed and predicting no change gives 0.44. That supports a large change's direction, and not its size. The other quantities are unchecked. No measured shift was compared for Lu. No measured shift was compared for P.", "limits": "There is no silicon channel, gate metal or fixed charge, and the layer was put at the interface by hand. The potentials have no explicit long-range electrostatics. PET-MAD's energies favour large dipoles more than r²SCAN's do, so it probably exaggerates differences between layers. The slab's free faces can set its gap. The melt's height is fixed by an assumed volume for each oxide, which the added thickness mostly repeats.", "note": "This is one small glass. Its step scatters from glass to glass by 0.6 to 1.2 V, depending on the layer, so only the mean of many is a prediction. A state's shares are as the DFT code divides it among the atoms, and another division would give other shares.", "zero_of_the_shifts": "The blank only adds HfO₂ to HfO₂, which should shift nothing, yet its vacuum step lies 0.26 ± 0.05 V from that of the stack with no layer, for an unknown cause. So the zero of these shifts is unsure by about that much, and those from the blank were mostly more negative than the measured ones.", "threshold_shift_of_all_cells_V": {"mean": -0.295, "standard_error": 0.094, "cells": 126, "mean_from_the_stack_with_no_layer": -0.034}, "r2SCAN": {"vacuum_step_hafnia_less_silica_eV": -0.969, "slab_gap_eV": 4.353, "highest_filled_state_shares": {"O": 0.95, "Si": 0.0, "Hf": 0.04, "Lu": 0.0, "P": 0.0}, "lowest_empty_state_shares": {"O": 0.41, "Si": 0.0, "Hf": 0.59, "Lu": 0.0, "P": 0.0}, "threshold_shift_V": -1.034, "largest_force_left_eV_per_angstrom": 0.119, "dopants": {"Lu": {"effective_coordination_number": 5.82, "oxygen_bond_angstrom": 2.236, "share_of_its_oxygens_on_Si": 0.32, "share_of_its_oxygens_on_Hf": 0.45}, "P": {"effective_coordination_number": 3.96, "oxygen_bond_angstrom": 1.535, "share_of_its_oxygens_on_Si": 0.12, "share_of_its_oxygens_on_Hf": 0.56}}, "Si_O_Si_bridges": 43, "oxygens_on_one_Si": 10, "O_O_bonds": 0}, "structure_from_the_learned_potentials": {"cell_angstrom": [10.5, 10.5, 30.0], "elements": "O O Si O Si Si Si O O O O Si O O O O O O O Si O Si O Si O Si Si O O Si O Si O O O O O Si O O Si O Si Si O O Si O O O O Si Si O O O Si O Si O O O O O O O O Si O Si Si O Hf O O Hf O Hf O O Hf O Hf O O O O O Hf Hf O O Hf O O O O Hf O O Hf O O O O O O O Hf Hf O O O O Hf O Hf O Hf Hf O O Hf Hf Hf O O Hf O O Hf O Hf O O O O Hf O Hf O O O O O Lu O O O Lu P O O O P O O O O Lu O Lu O O P O P O", "tags": "011100011011011010010101011011011011110001000101111110110001100010011101221111111222212112211211212112111122122121222221122211212222211122112121111111111111111111111111", "positions_angstrom": [[1.367, 3.552, 9.087], [1.141, 4.783, 11.542], [6.734, 5.096, 9.654], [6.384, 8.526, 15.844], [2.68, 0.043, 7.292], [1.785, 3.06, 7.591], [7.221, 2.867, 5.976], [2.427, 0.024, 11.048], [8.248, 9.008, 11.479], [1.906, 1.447, 7.524], [6.61, 1.863, 12.818], [5.71, 0.548, 12.663], [5.672, 4.278, 8.679], [9.48, 8.456, 13.945], [9.314, 5.451, 12.49], [3.459, 10.0, 8.638], [3.99, 1.64, 18.048], [0.466, 3.497, 6.666], [2.461, 7.602, 8.618], [2.687, 1.28, 12.089], [6.526, 1.433, 5.575], [0.339, 7.87, 14.608], [8.234, 2.994, 7.328], [7.415, 10.114, 10.585], [9.153, 5.465, 6.598], [8.291, 4.204, 12.223], [9.331, 1.428, 11.618], [6.089, 9.77, 6.809], [8.101, 1.068, 10.64], [6.93, 2.639, 14.229], [8.081, 5.749, 8.916], [0.899, 10.088, 10.721], [0.146, 1.034, 10.758], [5.876, 3.805, 6.189], [4.14, 0.876, 12.835], [0.914, 6.612, 13.626], [5.758, 6.125, 10.45], [2.144, 4.016, 10.502], [10.291, 7.312, 7.911], [7.688, 7.738, 7.386], [4.943, 3.433, 7.499], [9.247, 0.418, 12.901], [8.811, 6.591, 7.719], [9.366, 3.856, 6.446], [3.839, 0.305, 6.144], [3.809, 7.853, 10.675], [5.399, 0.698, 6.541], [2.745, 2.679, 11.253], [0.642, 4.161, 14.093], [1.75, 1.204, 13.374], [1.7, 8.739, 14.593], [10.237, 6.533, 17.422], [0.367, 5.194, 12.894], [5.242, 8.067, 8.599], [7.404, 4.25, 10.881], [0.271, 6.844, 18.979], [3.756, 8.474, 9.17], [8.5, 3.417, 5.056], [6.584, 8.789, 7.976], [3.322, 5.111, 10.24], [0.093, 7.479, 16.143], [1.533, 9.385, 6.995], [3.312, 3.668, 7.289], [7.314, 9.8, 9.025], [7.453, 4.055, 13.611], [0.505, 9.265, 9.388], [5.182, 1.82, 7.731], [9.409, 9.334, 12.589], [9.324, 2.95, 12.068], [4.229, 6.275, 11.002], [1.046, 8.33, 8.174], [0.364, 9.117, 11.908], [8.332, 9.643, 23.409], [4.834, 0.578, 24.937], [3.119, 3.716, 19.916], [1.47, 4.906, 19.322], [3.332, 5.262, 17.996], [4.535, 5.331, 19.936], [8.245, 9.397, 21.193], [4.893, 6.936, 21.134], [10.006, 2.959, 20.869], [10.08, 5.51, 23.128], [1.328, 4.391, 23.413], [3.082, 0.255, 23.125], [3.08, 5.502, 23.119], [4.763, 10.401, 15.974], [10.082, 0.26, 23.117], [8.192, 4.096, 21.254], [1.253, 3.735, 15.895], [6.582, 6.978, 24.51], [1.33, 0.577, 24.938], [9.782, 9.438, 19.096], [4.846, 0.16, 19.533], [1.327, 3.019, 24.888], [10.221, 2.511, 16.211], [7.969, 3.228, 17.147], [4.827, 3.02, 24.892], [5.565, 8.007, 17.689], [3.08, 2.976, 22.931], [5.296, 4.813, 16.599], [6.568, 2.765, 20.773], [8.329, 5.83, 24.944], [10.032, 4.112, 19.233], [1.058, 4.372, 21.272], [2.678, 6.425, 20.121], [5.019, 9.424, 21.229], [10.08, 8.233, 22.931], [6.581, 8.232, 22.927], [6.634, 7.955, 20.828], [10.082, 6.98, 24.516], [4.831, 5.829, 24.933], [6.064, 6.589, 18.916], [10.082, 2.984, 22.93], [8.443, 1.637, 20.502], [3.082, 6.975, 24.506], [3.081, 8.228, 22.923], [10.083, 1.727, 24.512], [6.583, 0.259, 23.12], [6.582, 1.725, 24.515], [2.85, 2.057, 21.014], [6.442, 1.366, 18.968], [8.332, 0.577, 24.937], [1.331, 9.642, 23.409], [3.082, 1.725, 24.516], [9.982, 8.197, 20.56], [5.136, 4.22, 21.413], [8.331, 8.272, 24.883], [3.186, 8.311, 20.73], [4.83, 8.27, 24.881], [8.333, 3.019, 24.885], [4.831, 4.387, 23.413], [6.582, 5.506, 23.122], [8.332, 4.394, 23.415], [1.3, 8.829, 21.207], [2.986, 0.169, 20.172], [4.1, 8.74, 18.778], [1.333, 8.27, 24.882], [4.832, 9.641, 23.409], [0.949, 1.636, 20.901], [8.243, 0.13, 19.213], [1.333, 5.829, 24.939], [4.914, 1.6, 21.016], [6.576, 2.98, 22.934], [4.335, 8.767, 14.233], [4.026, 6.129, 12.58], [3.158, 6.997, 14.178], [2.056, 0.325, 17.029], [4.166, 7.024, 16.373], [6.642, 9.242, 19.019], [8.1, 5.19, 19.137], [5.473, 9.439, 15.029], [2.816, 2.317, 15.877], [1.702, 2.772, 17.949], [5.948, 10.262, 11.281], [3.968, 5.497, 16.626], [8.677, 6.278, 17.461], [0.722, 5.21, 17.155], [6.196, 4.021, 19.184], [8.318, 6.876, 20.517], [2.711, 0.114, 14.911], [2.967, 5.129, 15.493], [5.812, 2.818, 17.312], [8.69, 0.848, 17.305], [5.727, 2.572, 15.23], [8.774, 2.126, 16.46], [6.309, 10.146, 13.927], [2.609, 1.698, 17.334], [8.19, 1.881, 15.032]]}, "structure_after_r2SCAN": {"cell_angstrom": [10.5, 10.5, 30.0], "elements": "O O Si O Si Si Si O O O O Si O O O O O O O Si O Si O Si O Si Si O O Si O Si O O O O O Si O O Si O Si Si O O Si O O O O Si Si O O O Si O Si O O O O O O O O Si O Si Si O Hf O O Hf O Hf O O Hf O Hf O O O O O Hf Hf O O Hf O O O O Hf O O Hf O O O O O O O Hf Hf O O O O Hf O Hf O Hf Hf O O Hf Hf Hf O O Hf O O Hf O Hf O O O O Hf O Hf O O O O O Lu O O O Lu P O O O P O O O O Lu O Lu O O P O P O", "tags": "011100011011011010010101011011011011110001000101111110110001100010011101221111111222212112211211212112111122122121222221122211212222211122112121111111111111111111111111", "positions_angstrom": [[1.367, 3.552, 9.087], [1.039, 4.895, 11.46], [6.704, 5.118, 9.641], [6.052, 8.602, 15.814], [2.68, 0.043, 7.292], [1.785, 3.06, 7.591], [7.221, 2.867, 5.976], [2.3, 0.096, 11.007], [8.083, 9.073, 11.48], [1.906, 1.447, 7.524], [6.417, 1.874, 12.688], [5.512, 0.565, 12.566], [5.672, 4.278, 8.679], [9.246, 8.489, 13.893], [9.136, 5.51, 12.352], [3.459, 10.0, 8.638], [3.498, 1.588, 18.023], [0.466, 3.497, 6.666], [2.461, 7.602, 8.618], [2.532, 1.345, 12.056], [6.526, 1.433, 5.575], [0.077, 7.872, 14.572], [8.234, 2.994, 7.328], [7.281, 10.171, 10.568], [9.153, 5.465, 6.598], [8.171, 4.208, 12.176], [9.211, 1.468, 11.574], [6.089, 9.77, 6.809], [7.953, 1.128, 10.626], [6.647, 2.666, 14.1], [8.081, 5.749, 8.916], [0.785, 10.128, 10.705], [-0.003, 1.049, 10.685], [5.876, 3.805, 6.189], [3.958, 0.9, 12.784], [0.686, 6.646, 13.559], [5.733, 6.154, 10.442], [2.084, 4.089, 10.494], [10.291, 7.312, 7.911], [7.688, 7.738, 7.386], [4.943, 3.433, 7.499], [9.13, 0.48, 12.872], [8.811, 6.591, 7.719], [9.366, 3.856, 6.446], [3.839, 0.305, 6.144], [3.797, 7.888, 10.681], [5.399, 0.698, 6.541], [2.638, 2.763, 11.277], [0.35, 4.16, 13.935], [1.547, 1.256, 13.303], [1.424, 8.748, 14.578], [9.798, 6.444, 17.282], [0.178, 5.251, 12.779], [5.242, 8.067, 8.599], [7.293, 4.206, 10.837], [-0.202, 6.698, 18.846], [3.756, 8.474, 9.17], [8.5, 3.417, 5.056], [6.584, 8.789, 7.976], [3.29, 5.155, 10.25], [-0.251, 7.437, 16.072], [1.533, 9.385, 6.995], [3.312, 3.668, 7.289], [7.314, 9.8, 9.025], [7.34, 4.04, 13.558], [0.505, 9.265, 9.388], [5.182, 1.82, 7.731], [9.255, 9.394, 12.563], [9.237, 2.992, 12.005], [4.206, 6.307, 11.014], [1.046, 8.33, 8.174], [0.215, 9.167, 11.887], [7.826, 9.468, 23.21], [4.328, 0.403, 24.738], [2.611, 3.588, 19.784], [0.983, 4.753, 19.16], [2.89, 5.117, 17.79], [4.053, 5.166, 19.756], [7.757, 9.238, 21.01], [4.399, 6.771, 20.948], [9.511, 2.815, 20.669], [9.574, 5.336, 22.929], [0.822, 4.217, 23.214], [2.576, 0.08, 22.926], [2.574, 5.327, 22.92], [4.59, 10.649, 15.874], [9.576, 0.085, 22.918], [7.688, 3.938, 21.038], [0.88, 3.695, 15.734], [6.076, 6.803, 24.311], [0.824, 0.402, 24.739], [9.288, 9.242, 18.9], [4.386, -0.022, 19.355], [0.822, 2.844, 24.689], [9.776, 2.558, 16.022], [7.509, 3.152, 17.047], [4.321, 2.845, 24.692], [5.202, 7.832, 17.56], [2.574, 2.801, 22.732], [4.9, 4.686, 16.457], [6.077, 2.601, 20.574], [7.823, 5.656, 24.745], [9.541, 3.962, 19.03], [0.521, 4.262, 21.084], [2.202, 6.285, 19.9], [4.538, 9.248, 21.036], [9.575, 8.058, 22.732], [6.075, 8.057, 22.728], [6.161, 7.77, 20.661], [9.576, 6.806, 24.317], [4.325, 5.654, 24.734], [5.641, 6.408, 18.785], [9.576, 2.809, 22.731], [7.958, 1.475, 20.358], [2.576, 6.8, 24.307], [2.575, 8.053, 22.724], [9.577, 1.552, 24.312], [6.077, 0.084, 22.921], [6.076, 1.55, 24.316], [2.382, 1.872, 20.815], [5.989, 1.175, 18.757], [7.826, 0.402, 24.738], [0.825, 9.467, 23.21], [2.576, 1.55, 24.317], [9.493, 8.028, 20.382], [4.652, 4.047, 21.218], [7.825, 8.097, 24.684], [2.691, 8.155, 20.528], [4.324, 8.095, 24.682], [7.827, 2.844, 24.686], [4.325, 4.212, 23.214], [6.076, 5.332, 22.922], [7.826, 4.219, 23.216], [0.809, 8.666, 21.024], [2.514, -0.038, 19.975], [3.687, 8.563, 18.554], [0.828, 8.096, 24.683], [4.327, 9.466, 23.21], [0.478, 1.508, 20.706], [7.79, -0.026, 19.064], [0.827, 5.655, 24.74], [4.443, 1.415, 20.827], [6.07, 2.805, 22.735], [3.997, 8.904, 14.302], [3.983, 6.189, 12.591], [2.919, 7.041, 14.104], [1.65, 0.281, 16.887], [3.839, 6.9, 16.205], [6.208, 9.078, 18.865], [7.602, 5.009, 18.906], [5.21, 9.565, 14.995], [2.484, 2.309, 15.834], [1.195, 2.692, 17.828], [5.774, 10.294, 11.176], [3.579, 5.369, 16.453], [8.234, 6.202, 17.278], [0.278, 5.126, 16.98], [5.669, 3.825, 18.973], [7.845, 6.704, 20.336], [2.452, 0.125, 14.833], [2.588, 5.075, 15.295], [5.338, 2.616, 17.084], [8.394, 0.823, 17.238], [5.347, 2.683, 14.963], [8.377, 2.084, 16.375], [6.058, 10.117, 13.817], [2.156, 1.656, 17.253], [7.741, 1.756, 14.985]]}, "run_times": ["melt and quench of 2 cells with the learned potential PET-MAD, 64 runs (168 atoms): 2,691 to 5,800 s each on 4 vCPUs (AMD EPYC, Intel Xeon).", "r²SCAN relaxation, 128 runs (168 atoms): 142 to 1,393 s each on 16 vCPUs (AMD EPYC, Intel Xeon).", "HSE06 single point, 4 runs (168 atoms): 432 to 876 s each on 16 vCPUs (AMD EPYC, Intel Xeon)."]}